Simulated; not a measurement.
{"formula": "CoFe2O4", "space_group": "Fd-3m", "property": "effective masses", "method": {"name": "r²SCAN+U without spin–orbit coupling or phonons, as the bare bands' conductivity masses, averaged over each edge's carriers at 300 K", "program": "The DFT code and BoltzTraP2 26.3.1", "known_error": "We have no test on magnets, whose masses depend strongly on the functional and the U."}, "notes": ["The distance to the next band is the least at one k-point, among the states within 0.1 eV of the edge.", "A density-of-states mass is that of one band with both spins which would hold as many carriers.", "The moments are held in their order, which a real crystal may have lost at 300 K. Another order, even of nearly the same energy, can halve or double a heavy mass.", "These masses can depend strongly on the U, and with the same U two codes differed by a quarter in one of our tests. Real carriers in such a crystal may hop as small polarons, which are left out.", "The remaining notes are on the crystal's structure and ground state.", "In our tests on oxides, the gap in r²SCAN with a U missed measured ones by 0.5 eV on average, and was about as often too wide as too narrow.", "r²SCAN+U can choose the wrong magnetic order, or give one to a crystal that really has none."], "caution": "Some of these results are doubtful; see the notes after them.", "values": {"electron_mass_mₑ": 1.6, "electron_density_of_states_mass_mₑ": 1.5, "effective_density_of_conduction_states_at_300_K_per_cm3": 4.6e+19, "conduction_bottom_at": "Γ", "distance_to_the_next_conduction_band_of_its_spin_eV": 0.0, "distance_to_the_conduction_bottom_of_the_other_spin_eV": 2.23, "hole_mass_mₑ": 1.8, "hole_density_of_states_mass_mₑ": 2.3, "effective_density_of_valence_states_at_300_K_per_cm3": 8.9e+19, "valence_top_at": "Γ", "distance_to_the_next_valence_band_of_its_spin_eV": 0.0, "distance_to_the_valence_top_of_the_other_spin_eV": 0.84}, "structure": {"origin_choice": 2, "cell": {"a": 8.453}, "sites": [["Co", "8a", 0.125, 0.125, 0.125], ["Fe", "16d", 0.5, 0.5, 0.5], ["O", "32e", 0.2598, 0.2598, 0.2598]], "relaxed_in": "r²SCAN+U (U = 2.3 eV on Co and 2.5 eV on Fe)", "starting_structure": "a calculated one from the Materials Project"}, "ground_state": {"method": "r²SCAN+U", "program": "dft", "energy_above_hull_meV_per_atom": 11, "magnetic_order": "ferrimagnetic"}, "notes_on_the_results": {"notes": ["Two bands of one spin meet at the conduction bottom.", "Two bands of one spin meet at the valence top.", "The gap of these bands, 0.94 eV, is well under HSE06's, 1.70, but HSE06 can overstate the gaps of such compounds, so either may be the nearer.", "The remaining notes are on the crystal's structure and ground state.", "The crystal lies 11 meV per atom above another structure of this formula, one from the Materials Project in space group Imma."]}, "run_times": {"this_property": ["r²SCAN+U single point with band energies, 2 runs (14 atoms, 7×7×7 k-mesh, spin-polarised): 30 s (bands at 16 k-points) and 32 s (bands at 20 k-points) on 4 vCPUs (AMD EPYC).", "r²SCAN+U single point with band energies, 4 runs (14 atoms, 7×7×7 k-mesh, spin-polarised): from 16 s (bands at 97 k-points) to 43 s (bands at 320 k-points) on 16 vCPUs, summing to 1.8 min.", "BoltzTraP2, band interpolation and Boltzmann transport (14 atoms, 5 bands, 190 irreducible k-points): 16 s on 4 vCPUs (AMD EPYC).", "Together these used 34 vCPU-minutes."]}}